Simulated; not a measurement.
{"formula": "TaI2Cl2", "space_group": "Immm", "property": "doping limits", "method": {"name": "r²SCAN+rVV10 supercells of the charged native defects, at one k-point, corrected for their size, and set against HSE06's band edges", "program": "VASP 6.6.1, with our DFT code for the band edges and the permittivity, and pydefect 0.10.1 for the correction", "known_error": "Where two crystals' limits differed by 0.75 eV or more, the one with the lower value had reached the higher measured carrier density in 26 of 26 p-type pairs, mostly against three oxides, and 36 of 47 n-type ones, and in wide gaps the limits can be too hopeful by 0.7 eV or more."}, "notes": ["The remaining notes are on the crystal's structure and ground state.", "The gap of a halide in r²SCAN+rVV10 is typically 25 to 35% too narrow, by our tests."], "values": {"host_band_gap_eV": 2.0, "p_type_limit_above_valence_band_eV": null, "n_type_limit_below_conduction_band_eV": -0.19, "growth_for_these_limits": "the best for each doping"}, "structure": {"cell": {"a": 7.503, "b": 8.182, "c": 9.816}, "sites": [["Ta", "4e", 0.208, 0, 0], ["I", "4i", 0, 0, 0.231], ["I", "4j", 0.5, 0, 0.1936], ["Cl", "8n", 0.23, 0.2826, 0]], "relaxed_in": "r²SCAN+rVV10", "starting_structure": "a calculated one from the Materials Project"}, "ground_state": {"method": "r²SCAN+rVV10", "program": "our DFT code", "energy_above_hull_meV_per_atom": 0, "magnetic_order": "none"}, "notes_on_the_results": {"notes": ["The limits are from vacancies of Ta, I and Cl; interstitial Ta, I and Cl; the antisites Ta on I, Ta on Cl, I on Ta, I on Cl, Cl on Ta and Cl on I. Net charges are in brackets, with any spin. The elements' usual charges are no guide here, so each is taken with its electrons paired at growing charges of both signs, up to one that is too great for it, and beyond 4 only as far as its ions' full charges lead. Unpaired electrons are tried where one of those states has a level for them. A listed state needn't be the defect's stable one anywhere in the gap, and at a high charge may include carriers that the host traps beside it. A defect that rebuilds its bonds in a way that wasn't calculated may cost less, which would make a limit too hopeful. The supercell has 50 atoms, and its images lie 11.1 Å apart. There, at one mean-value k-point, away from Γ, VASP relaxed 163 defect structures with PBEsol, and then, with r²SCAN+rVV10, each defect's best at each charge that it held. A relaxation stops, often at its first step in the second functional, once it is predicted to gain under 4 meV more in the first or 8 meV in the second, and that gain is counted. One that runs out of steps may have up to 50 meV left. The size correction (after Kumagai and Oba) uses a static permittivity of 5.5 to 11.0 by axis.", "A limit is the Fermi level at which the first of these native defects costs nothing, and says nothing of whether a dopant dissolves or is shallow. The growth may be as rich in Cl and I as the element is at 0 K, and isn't limited by the hot gas.", "Aligned by the mean electrostatic potential, HSE06's valence-band top lies 0.38 eV below r²SCAN+rVV10's, and its conduction-band bottom 0.27 eV above r²SCAN+rVV10's, whose gap is 1.35 eV with the supercell's settings. These values leave out spin–orbit coupling, which narrows the ground state's gap by 0.06 eV. The chemical potentials are bounded by the crystal's competing phases, calculated in our DFT code with r²SCAN+rVV10 at 0 K. Any lower form of its own formula is ignored.", "p-type limit: not settled, since the whole cell rearranged around one form of interstitial I (3+), which might pin first. The structures that did settle put it at −0.08 eV or more, counted from the valence-band top into the gap. Only with the Fermi level at that value would the I vacancy (3+) cost nothing. This is with chemical potentials, counted from the elements at 0 K, of −1.59 eV for Ta, −0.31 eV for I and −1.67 eV for Cl, in equilibrium with solid TaCl₅ from the Materials Project and solid TaI₅ from the Materials Project.", "In that growth, with the Fermi level at the valence-band top, the formation energies, in the order in which the donors would pin it, are 0.25 eV for the I vacancy (3+), 0.14 eV for the Cl vacancy (+), 0.95 eV for interstitial Ta (4+, spin 1/2), 0.76 eV for interstitial Ta (3+, spin 1), 1.86 eV for interstitial Ta (5+), 0.44 eV for the I vacancy (+), 1.78 eV for interstitial Cl (3+), 3.32 eV for Ta on Cl (5+, spin 1/2), 2.06 eV for interstitial I (3+), 3.45 eV for Ta on I (5+, spin 1/2), 4.32 eV for Ta on Cl (6+), 2.20 eV for Ta on Cl (3+, spin 1/2), 4.43 eV for Ta on I (6+), 5.87 eV for Ta on I (7+, spin 1/2), 1.69 eV for interstitial Ta (2+, spin 3/2), 3.46 eV for Ta on I (4+, spin 1), 3.59 eV for Ta on Cl (4+), 3.75 eV for Cl on Ta (4+), 3.11 eV for Ta on I (3+, spin 1/2), 2.27 eV for Ta on Cl (2+), 2.32 eV for interstitial Cl (2+, spin 1/2), 2.93 eV for Ta on I (2+), 1.92 eV for interstitial I (+), 3.91 eV for I on Ta (2+), 2.18 eV for interstitial Cl (+), 4.64 eV for Cl on Ta (2+), 2.55 eV for interstitial Ta (+, spin 2), 3.47 eV for Ta on I (+, spin 1/2) and 4.23 eV for I on Ta (+, spin 1/2). Where a defect costs more at a greater charge, by these energies it never takes that charge with the Fermi level in the gap. For a lower form of Ta on I (4+, spin 1), I on Ta (4+), I on Ta (3+) and Cl on Ta (+) there is only a rough estimate from PBEsol, by which each would pin the Fermi level later. Around the I vacancy (3+), its 2 nearest Ta (at first 2.75 Å away) move about 0.6 Å outwards.", "n-type limit: −0.19 eV, counted from the conduction-band bottom into the gap, and so inside the band. Only with the Fermi level there would I on Cl (−, spin 1/2) and Cl on I (−, spin 1/2) cost nothing. By HSE06's edges that is too near the edge to tell whether n-type doping is hindered. This is in the growth that favours n-type doping most, with chemical potentials, counted from the elements at 0 K, of −0.90 eV for Ta, −0.46 eV for I and −1.87 eV for Cl, in equilibrium with solid Ta₂Cl₅ from the Materials Project.", "In that growth, with the Fermi level at the conduction-band bottom, the formation energies, in the order in which the acceptors would pin it, are 0.19 eV for I on Cl (−, spin 1/2), 0.19 eV for Cl on I (−, spin 1/2), 2.12 eV for the Ta vacancy (3−), 2.04 eV for the Ta vacancy (2−, spin 1/2), 4.67 eV for Cl on Ta (4−), 4.68 eV for Cl on Ta (3−, spin 1/2), 2.14 eV for the Ta vacancy (−, spin 1), 4.54 eV for I on Ta (2−), 2.60 eV for interstitial Cl (−), 5.29 eV for Cl on Ta (2−), 3.12 eV for interstitial I (−), 4.90 eV for I on Ta (−, spin 1/2), 5.54 eV for Cl on Ta (−, spin 1/2) and 5.70 eV for interstitial Ta (−). Where a defect costs more at a greater charge, by these energies it never takes that charge with the Fermi level in the gap. For Ta on I (2−) there is only a rough estimate from PBEsol, by which it would pin the Fermi level later. I on Cl (−, spin 1/2) has 1 Ta at 2.69 Å, where Cl had 1 Ta at 2.32 Å.", "The Ta vacancy (+), the Cl vacancy (3+), the Cl vacancy (2+), interstitial I (2+), I on Cl (2+), I on Cl (+), Cl on I (2+) and Cl on I (+) are left out, since each doesn't hold that charge here, and takes electrons from the valence band or from distant atoms. The Ta vacancy (5−), the Ta vacancy (4−), the I vacancy (−), the Cl vacancy (−), interstitial Ta (3−), interstitial Ta (2−), interstitial I (3−), interstitial I (2−), interstitial Cl (3−), interstitial Cl (2−), Ta on I (4−), Ta on I (3−), Ta on Cl (2−), Ta on Cl (−), I on Ta (4−), I on Ta (3−), I on Cl (2−), Cl on Ta (6−), Cl on Ta (5−) and Cl on I (2−) are left out, since each doesn't hold that charge here, and gives electrons to the conduction band or to distant atoms. Whether a defect holds a charge was tested only in PBEsol or r²SCAN, so a state that is left out might be held with the Fermi level between r²SCAN's band edge and HSE06's. The n-type limit lies beyond r²SCAN's own band edge, so such a state could pin the Fermi level sooner. A hole or an electron in a wide orbital that is made of a band's own states is taken to move with that band's edge from r²SCAN to HSE06. The formation energies above include that change, which is 0.27 eV for interstitial Ta (2+, spin 3/2) and 1.07 eV for interstitial Ta (−)."]}, "run_times": {"this_property": ["Our DFT code, r²SCAN single point, 2 runs (10 atoms): 8 s (3×3×3 k-mesh) and 13 s (5×5×5 k-mesh) on 4 vCPUs (AMD EPYC).", "Our DFT code, r²SCAN single point with band energies, 2 runs (10 atoms, 3×3×3 k-mesh): 11 s (bands at 24 k-points) and 18 s (bands at 55 k-points) on 4 vCPUs (AMD EPYC).", "Our DFT code, HSE06 single point with band energies (10 atoms, 4×4×4 k-mesh, bands at 2 k-points): 2.2 min on 16 vCPUs (Intel Xeon).", "Our DFT code, r²SCAN single point with band energies (10 atoms, 4×4×4 k-mesh, bands at 4 k-points): 17 s on 4 vCPUs (Intel Xeon).", "Our DFT code, r²SCAN DFPT Γ-point phonons, permittivity and Born charges with their ground state (10 atoms, 96 k-points, further k-points of its own for the field's response): 70 s on 16 vCPUs (Intel Xeon).", "pydefect, finite-size charge corrections, 216 runs: 2 to 4 s each on 4 vCPUs, summing to 8.8 min.", "Its runs, timed or not, include those on the perfect crystal, and any on an element, but not those behind its hull of competing phases."]}}